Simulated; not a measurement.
{"formula": "Rb4Fe2O5", "space_group": "C2/c", "property": "electronic permittivity and Born charges", "method": {"name": "HSE06 perturbation theory, with the ions held, on the structure from r²SCAN+U (U = 2.5 eV on Fe), in its magnetic order", "program": "dft", "known_error": "In our tests of HSE06 on 15 magnetic insulators, beside four in which it gave no value or didn't finish, the electronic permittivity was typically 6% from the measured one, and no crystal's mean error was much over 10%, except in two compounds of Eu, whose values were 20 and 51% too high."}, "notes": ["The indices and the reflectance, at normal incidence, hold well below the gap and above the vibrations, and the polarisability is by Clausius and Mossotti's relation. A single permittivity is a mean over directions, and the single index and the reflectance follow from the mean electronic permittivity. The principal indices are listed lowest first, and the birefringence is their spread.", "Tensors have x along a and y in the plane of a and b, and a Born tensor is that of the atom at its site's listed position, with a row for each direction of the field. An element's sites are numbered in the structure's order.", "The structure's stability wasn't tested in HSE06.", "The remaining notes are on the crystal's structure and ground state.", "In our tests on oxides, the gap in r²SCAN with a U missed measured ones by 0.5 eV on average, and was about as often too wide as too narrow.", "r²SCAN+U can choose the wrong magnetic order, or give one to a crystal that really has none."], "caution": "The crystal's structure or ground state is in some doubt; see the notes after the results.", "structure": {"cell": {"a": 7.122, "b": 17.53, "c": 7.255, "beta": 104.42}, "sites": [["Rb", "4e", 0, 0.0216, 0.25], ["Rb", "4e", 0, 0.4632, 0.25], ["Rb", "8f", 0.1466, 0.3211, 0.6133], ["Fe", "8f", 0.1494, 0.1549, 0.9032], ["O", "4c", 0.25, 0.25, 0], ["O", "8f", 0.1284, 0.1481, 0.6324], ["O", "8f", 0.2172, 0.4228, 0.9578]], "relaxed_in": "r²SCAN+U (U = 2.5 eV on Fe)", "starting_structure": "a calculated one from the Materials Project"}, "values": {"electronic_permittivity": 3.01, "refractive_index": 1.73, "principal_refractive_indices": [1.629, 1.761, 1.807], "birefringence": 0.177, "reflectance_below_the_gap": 0.072, "electronic_polarisability_Å3_per_formula_unit": 21.0, "electronic_permittivity_tensor": [[2.86, 0, 0.29], [0, 3.1, 0], [0.29, 0, 3.05]], "born_charges_e": [{"site": "Rb1", "mean": 1.23, "tensor": [[1.08, 0, -0.1], [0, 1.37, 0], [-0.17, 0, 1.23]]}, {"site": "Rb2", "mean": 1.31, "tensor": [[1.37, 0, 0.03], [0, 1.41, 0], [0.1, 0, 1.14]]}, {"site": "Rb3", "mean": 1.2, "tensor": [[1.26, 0.08, -0.09], [0.08, 1.07, -0.07], [-0.09, -0.05, 1.26]]}, {"site": "Fe", "mean": 2.37, "tensor": [[2.02, 0.11, 0.83], [0.03, 2.57, 0], [0.82, 0.09, 2.51]]}, {"site": "O1", "mean": -1.96, "tensor": [[-1.32, -0.8, -0.53], [-0.58, -2.94, -0.72], [-0.54, -1.02, -1.61]]}, {"site": "O2", "mean": -1.85, "tensor": [[-2.17, 0, -0.05], [0.14, -1.19, -0.07], [-0.03, 0.01, -2.2]]}, {"site": "O3", "mean": -2.0, "tensor": [[-1.67, 0.4, -0.38], [0.39, -2.38, 0.57], [-0.39, 0.6, -1.95]]}]}, "ground_state": {"method": "r²SCAN+U", "program": "dft", "energy_above_hull_meV_per_atom": 0, "magnetic_order": "antiferromagnetic"}, "notes_on_the_results": {"notes": ["The remaining notes are on the crystal's structure and ground state.", "Learned potentials relaxed some other structures of this formula and put them higher, and DFT didn't calculate them, so one may still be lower."]}, "run_times": {"this_property": ["HSE06 single point (22 atoms, 12 k-points, spin-polarised): 44 s on 16 vCPUs (AMD EPYC).", "HSE06 DFPT permittivity and Born charges with their ground state (22 atoms, 12 k-points, further k-points of its own for the field's response, spin-polarised): 10 min on 32 vCPUs (Intel Xeon).", "Together these used 5.8 vCPU-hours."]}}